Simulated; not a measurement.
{"formula": "CoPt3", "space_group": "P4/mmm", "property": "orbital make-up of the electronic states", "method": {"name": "r²SCAN, with Löwdin's projections of the states", "program": "our DFT code", "known_error": "In our tests on 61 crystals, our DFT code and VASP agreed within 0.05 eV on a centre and 1 point on a share nine times in ten, but another choice of orbitals often changes a share by 10 to 60% of itself, and typically moves a centre by 0.1 eV, or by 0.3 for an early metal's d and 0.7 for a metal's p."}, "notes": ["Our DFT code projects the states on free atoms' orbitals, made orthogonal by Löwdin's method, and our own script averages over energy, so counts and shares are approximate.", "A shell's centre is the mean energy of the middle 80% of its filled states, over all its element's atoms, and its marks are the means around their 10% and 90% points. Its count includes its share of the bonds, so a formally empty shell has one too.", "Energies are from the Fermi level, and states are counted down to −12 eV. A shell may have gaps between its marks, so its centre is a mean and needn't be a level. Weight in a distant band can pull a mark far out, and the centre too.", "Densities of states are of both spins, and are converged to about 5%, except beside narrow peaks and in dips. Those at the Fermi level are averaged over about 0.1 eV, so beside a steep edge they take in its tail.", "The rest of the states lies in shells that aren't named, such as most elements' outer s, or in no orbital, as between the atoms. Most metals' empty p shells aren't projected on, so their neighbours' counts and shares take in part of that weight.", "These states are calculated without spin–orbit coupling, which would split Pt 5d.", "The remaining notes are on the crystal's structure and ground state.", "r²SCAN puts the magnetic metals Cr, Fe and Co too low in energy beside many of their compounds, so one that has been made can seem unstable, most of all where that element is among its competing phases.", "r²SCAN can give a metal moments that are too large, or that the real one lacks, and can choose the wrong order."], "values": {"filled_shells": {"Co 3d": {"electrons_per_atom": 7.6, "centre_eV": -2.82, "lower_mark_eV": -5.2, "upper_mark_eV": -0.6}, "Pt 5d": {"electrons_per_atom": 9.0, "centre_eV": -3.43, "lower_mark_eV": -6.1, "upper_mark_eV": -0.8}}, "states_at_the_fermi_level_per_eV_per_atom": 0.77, "mean_states_per_eV_per_atom_in_ranges_from_the_fermi_level": {"−1.5 to 0 eV": 1.32, "−0.3 to 0 eV": 1.02, "0 to 0.3 eV": 0.71, "0 to 1.5 eV": 0.73}, "shares_at_the_fermi_level_percent": {"Pt 5d": 57, "Co 3d": 34, "the rest": 10}, "states_at_the_fermi_level_per_eV_per_atom_of_its_element": {"Co 3d": 1.04, "Pt 5d": 0.58}}, "structure": {"cell": {"a": 2.722, "c": 7.73}, "sites": [["Co", "1a", 0, 0, 0], ["Pt", "1b", 0, 0, 0.5], ["Pt", "2h", 0.5, 0.5, 0.231]], "relaxed_in": "r²SCAN", "starting_structure": "a calculated one from the Alexandria database"}, "ground_state": {"method": "r²SCAN", "program": "our DFT code", "energy_above_hull_meV_per_atom": 23, "magnetic_order": "ferromagnetic"}, "notes_on_the_results": {"notes": ["Within 1.5 eV of the Fermi level the density of states, per eV and atom and averaged over about 0.1 eV, is highest (1.57) at −0.50 eV. Within 1.5 eV of the Fermi level it is lowest (0.34) at the upper end of that range.", "The remaining notes are on the crystal's structure and ground state.", "The crystal lies 23 meV per atom above another structure of this formula, a measured one (COD 1524398) in space group Pm-3m."]}, "run_times": {"this_property": ["Our DFT code, r²SCAN single point with density of states (4 atoms, 845 k-points, 5,184-point k-mesh for the density of states, spin-polarised): 51 s on 4 vCPUs (AMD EPYC).", "Our DFT code, r²SCAN single point with density of states (4 atoms, 2,800 k-points, 5,184-point k-mesh for the density of states, spin-polarised): 37 s on 16 vCPUs (AMD EPYC).", "Together these used 13 vCPU-minutes."]}}